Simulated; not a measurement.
{"formula": "SrAcAgTe3", "space_group": "P2_1/m", "property": "Bader charges", "method": {"name": "r²SCAN+rVV10, with Bader's analysis of the density", "program": "our DFT code", "known_error": "In our tests on over 100 crystals, our DFT code's and VASP's mean charges of an element differed by 0.01 e in the median, and by about 0.3 e at most, in perchlorates, where our DFT code's match a calculation with all the electrons."}, "notes": ["Sites are numbered by element in the order of the structure's list, and are given only where an element's atoms differ by 0.05 e or more.", "A Bader charge is not an oxidation state: in a salt it's usually smaller, and in an alloy it also counts how the atoms share the space.", "Our own script averages the atoms' charges, and gives any maximum of the density on a bond between two like atoms of a non-metal or metalloid to those atoms.", "The values leave out spin–orbit coupling.", "The remaining notes are on the crystal's structure and ground state.", "r²SCAN+rVV10 puts Cu's and Ag's filled d levels too high, so such a compound's gap is typically 0.6 to 1.1 eV too narrow, and can close."], "structure": {"cell": {"a": 9.483, "b": 4.556, "c": 10.053, "beta": 101.69}, "sites": [["Ag", "2e", 0.0795, 0.25, 0.0747], ["Sr", "2e", 0.1796, 0.25, 0.7354], ["Ac", "2e", 0.6738, 0.25, 0.6749], ["Te", "2e", 0.0867, 0.25, 0.3641], ["Te", "2e", 0.5807, 0.25, 0.3341], ["Te", "2e", 0.7671, 0.25, 0.0045]], "relaxed_in": "r²SCAN+rVV10", "starting_structure": "a calculated one from the Alexandria database"}, "values": {"mean_charges_e": {"Ag": 0.04, "Sr": 1.51, "Ac": 1.89, "Te": -1.15}, "charges_of_unlike_sites_e": {"Te1": -1.21, "Te2": -1.35, "Te3": -0.88}, "mean_basin_volumes_Å3": {"Ag": 22.3, "Sr": 21.1, "Ac": 26.8, "Te": 47.1}}, "ground_state": {"method": "r²SCAN+rVV10", "program": "our DFT code", "energy_above_hull_meV_per_atom": 53, "magnetic_order": "none"}, "run_times": {"this_property": ["Our DFT code, r²SCAN+rVV10 single point with Bader charges (12 atoms, 90 k-points): 21 s on 16 vCPUs (AMD EPYC)."]}}